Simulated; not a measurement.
{"formula": "V8Ga", "space_group": "Fmmm", "property": "magnetic ground state among collinear orders", "method": {"name": "r²SCAN", "program": "dft", "known_error": "On metals of V to Ni other than oxides and halides in our tests, it told rightly whether a magnet has a net moment or is an antiferromagnet in 82 of 96, made strong magnets' net moments 14% too large on average, and gave moments to 13 of 22 that have no magnetic order. Its competing phases and elements may have used any of our builds. Put on one zero, their energies agreed within 0.13 meV per atom in nine of ten, but about one magnetic run in fifty ended in another state."}, "notes": ["The moments are spins alone, and a site's is that within a sphere whose radius is about 0.4 of its atom's shortest bond.", "A label such as V1 counts that element's sites, in the structure's order.", "Moments that are too large can reverse the polarisation's sign, as they do in iron.", "In our tests r²SCAN made most magnetic metals' net moments too large, a few by over half. A weak moment can be several times too large, and even a large one may not be real."], "caution": "Some of these results are doubtful; see the notes after them.", "structure": {"cell": {"a": 4.229, "b": 9.031, "c": 12.838}, "sites": [["V", "8h", 0, 0.3241, 0], ["V", "8i", 0, 0, 0.3388], ["V", "16m", 0, 0.1636, 0.1713], ["Ga", "4a", 0, 0, 0]], "relaxed_in": "r²SCAN", "starting_structure": "a calculated one from the Alexandria database"}, "values": {"magnetic_order": "ferrimagnetic", "kind_of_order_is_decided_in_this_method": false, "net_moment_μB_per_formula_unit": 1.51, "magnetisation_T": 0.14, "site_moments_μB": {"V1": 0.83, "V2": 0.03, "V3": [0.8, -1.06]}, "spin_polarisation_at_fermi_level_percent": -12, "list_of_orders": [{"order": "the ground state's order (spins opposed in none of the V1–V1 pairs at 2.48 Å, none of the V3–V3 pairs at 2.56 Å and all at 2.60 Å)", "energy_meV_per_magnetic_atom": -8.2}, {"order": "spins opposed in all of the V1–V1 pairs at 2.48 Å, none of the V3–V3 pairs at 2.56 Å and all at 2.60 Å", "energy_meV_per_magnetic_atom": -5.3}, {"order": "spins opposed in all of the V1–V1 pairs at 2.48 Å, all of the V3–V3 pairs at 2.56 Å and all at 2.60 Å", "energy_meV_per_magnetic_atom": -2.7}, {"order": "spins opposed in none of the V1–V1 pairs at 2.48 Å, none of the V3–V3 pairs at 2.56 Å, all of the V2–V3 pairs at 2.57 Å and none of the V3–V3 pairs at 2.60 Å (0.4 to 0.9 μB on V)", "energy_meV_per_magnetic_atom": 0}]}, "ground_state": {"method": "r²SCAN", "program": "dft", "energy_above_hull_meV_per_atom": 41}, "notes_on_the_results": {"notes": ["By their coarse meshes of k-points, the list's energies can be several meV off.", "The polarisation is averaged over about 0.1 eV, and is negative since it favours the minority spin.", "Another structure of this formula, one from Alexandria in space group I4/mmm, lies 7 meV per atom below the crystal.", "The magnetic order is undecided, since the lowest states are too close to rank with confidence. One of them has opposed spins and no net moment, and the values are for another. Spins are parallel out to 2.55 Å, and opposed in all of the V3–V3 pairs at 2.63 Å and in half of the V1–V3 pairs at 2.63 Å.", "This is the lowest state found from 56 collinear starts. The list's distances and energies, per magnetic atom, are from rougher runs with fewer k-points, on the structure relaxed from parallel spins. With the two compared states relaxed and with the full k-points, this state lies 11.4 meV per magnetic atom below the state that parallel spins led to. Some spins of a parallel start turned over by themselves, so there is no relaxed parallel state to compare with. The list leaves out further states, from +0.2 up. The atoms that count as magnetic here are 3/4 of the V.", "In its magnetic order, a distortion strains the crystal by up to 0.9% and shifts atoms by up to 0.02 Å, which is averaged out in the structure that is given."]}}